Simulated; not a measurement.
{"formula": "NaSbS2", "space_group": "C2/c", "property": "point defect", "of": {"defect": "Ni on Sb's site"}, "method": {"name": "r²SCAN supercell at one k-point, searched from several starting structures in PBEsol, corrected for its size, and set against HSE06's band edges", "program": "VASP 6.6.1, with our DFT code for the band edges and the permittivity, and pydefect 0.10.1 for the correction", "known_error": "Twenty-nine levels of Ti to Cu, nearly all in tetrahedral semiconductors, were 0.2 eV from measured ones on average, but both in gaps of over 3.5 eV were 0.8 too high; formation energies were 0.5 eV off for Schottky and Frenkel pairs, nearly all in halides, and a like calculation of neutral oxygen vacancies was 0.8 eV off."}, "notes": ["Charges from +1 to −3 were calculated, in a supercell of 48 atoms whose images lie 10.8 Å apart. There, at one mean-value k-point, away from Γ, VASP relaxed 28 defect structures with PBEsol, and then, with r²SCAN, the best at each charge that the defect held. A relaxation stops, often at its first step in the second functional, once it is predicted to gain under 4 meV more in the first or 8 meV in the second, and that gain is counted. One that runs out of steps may have up to 50 meV left. The size correction (after Kumagai and Oba) uses a static permittivity of 9 to 54 by axis.", "Only the nearest neighbours are listed, so longer bonds may be left out.", "The remaining notes are on the crystal's structure and ground state.", "The gap in r²SCAN is typically 20 to 30% too narrow, by our tests."], "caution": "Some of these results are doubtful; see the notes after them.", "values": {"host_band_gap_eV": 1.57, "stable_charges": [0, -1, -3], "transition_levels": [{"charges": "0/-1", "above_valence_band_eV": 0.3, "below_conduction_band_eV": 1.27}, {"charges": "-1/-3", "above_valence_band_eV": 1.34, "below_conduction_band_eV": 0.23}], "formation_energy_with_fermi_level_at_valence_band_top_eV": {"+1": 1.13, "0": 0.75, "-1": 1.05, "-3": 3.73}, "formation_energy_with_fermi_level_in_mid_gap_eV": 0.26, "growth_for_these_energies": {"favours_the_defect": "most", "chemical_potentials_from_elements_at_0_K_eV": {"Ni": -0.82, "Sb": -0.82}, "in_equilibrium_with": ["solid Na₃SbS₃ (structure by analogy)", "solid Ni₃S₄ from the Materials Project", "solid NiS₂ from the Materials Project"]}, "unpaired_electrons": {"0": 1, "-1": 2, "-3": 0}}, "structure": {"cell": {"a": 8.285, "b": 8.328, "c": 6.863, "beta": 124.58}, "sites": [["Na", "4e", 0, 0.1343, 0.25], ["Sb", "4e", 0, 0.6015, 0.25], ["S", "8f", 0.2213, 0.4114, 0.2407]], "relaxed_in": "r²SCAN", "starting_structure": "a measured one from the Crystallography Open Database"}, "ground_state": {"method": "r²SCAN", "program": "our DFT code", "energy_above_hull_meV_per_atom": 0, "magnetic_order": "none"}, "notes_on_the_results": {"notes": ["Aligned by the mean electrostatic potential, HSE06's valence-band top lies 0.24 eV below r²SCAN's, and its conduction-band bottom 0.16 eV above r²SCAN's, whose gap is 1.18 eV with the supercell's settings. These values leave out spin–orbit coupling, which narrows the ground state's gap by 0.05 eV. Unless it is said below, a deep level stays put while those edges move, so its depth changes by that edge's shift.", "The level (−1/−3) takes more than one electron at once (negative U), and there the charge −2 lies 0.14 eV higher with its hole self-trapped (and its self-interaction taken out). No positive state was found to be stable in the gap (though the crossing (+1/0) lies only 0.38 eV inside the valence band).", "At a charge of −1, with two unpaired electrons and 80% of the atoms' spin on one Ni, it has 4 S at 2.30 to 2.39 Å, where Sb had 4 S at 2.45 to 2.78 Å, and lies 0.5 Å off the site. At a charge of 0, with one unpaired electron and 81% of the atoms' spin on one Ni, it has 4 S at 2.23 to 2.27 Å, where Sb had 4 S at 2.45 to 2.78 Å, and lies 0.7 Å off the site. At a charge of −3, it has 3 S at 2.14 to 2.24 Å and 1 Sb at 2.48 Å, where Sb had 4 S at 2.45 to 2.78 Å (of which 1 S is now 4.13 Å away), and lies 1.4 Å off the site.", "The following capture's numbers are only for information, and aren't settled, since one of its two states is never stable. At a charge of −2 the defect can capture an electron from the conduction-band bottom, which frees 0.37 eV. The atoms then move, by 3.1 amu^½ Å in mass-weighted distance, and give 0.25 eV to phonons, so the emission peaks at 0.12 eV. Of that relaxation, 0.09 eV is the correction for the cell's size, mostly for the ions' polarisation beyond it. The motion and its forces are only those within the cell. By the forces that set off that motion, the phonons' mean energy is 23 meV, and so the Huang–Rhys factor is 11. That makes the band 0.18 eV wide at half its height in the cold, and 0.28 eV at 300 K. The two states' parabolas cross 0.02 eV up, which is the classical barrier to capture without light. Any error in HSE06's gap passes into these energies. This capture is at the level (−2/−3), 1.20 eV above the valence-band top and 0.37 eV below the conduction-band bottom. That isn't among the levels above, since the state at a charge of −2 misses being stable by 0.14 eV where it comes nearest. In that state the hole traps itself. 76% of its orbital is on one Ni. The Ni's 3 bonds to S, of 2.14 to 2.24 Å, lengthen by 0.02 Å. The Ni moves 0.18 Å relative to those neighbours.", "Where Ni has a partly filled d or f shell, its levels are less sure, since r²SCAN misplaces such a shell. That near the conduction-band bottom, and at so high a charge, (−1/−3) may not lie in the gap at all, given the error of the correction for the cell's size.", "With the Fermi level at the valence-band top, the formation energy is 2.53 eV at a charge of −2. By these runs that charge is never stable.", "With the Fermi level less than 0.52 eV below the conduction-band bottom its energy is below zero, so it would form until it had pushed the Fermi level back.", "The remaining notes are on the crystal's structure and ground state.", "The crystal's relaxation began in space group P-1 with 8 atoms in the primitive cell, and ended within 0.03 Å of the higher symmetry of space group C2/c."]}, "run_times": {"this_property": ["Our DFT code, r²SCAN single point, 2 runs (8 atoms): 5 s (4×4×4 k-mesh) and 21 s (240 k-points) on 4 vCPUs (Intel Xeon 6975P-C).", "Our DFT code, r²SCAN single point with band energies, 2 runs (8 atoms): 7 s (100 k-points, bands at 4 k-points) and 15 s (4×4×4 k-mesh, bands at 198 k-points) on 4 vCPUs (Intel Xeon 6975P-C).", "Our DFT code, HSE06 single point with band energies (8 atoms, 100 k-points, bands at 2 k-points): 1.7 min on 16 vCPUs (AMD EPYC).", "Our DFT code, r²SCAN DFPT Γ-point phonons, permittivity and Born charges with their ground state (8 atoms, 150 k-points, 448-point k-mesh for the density and further k-points of its own for the field's response): 2.0 min on 16 vCPUs (AMD EPYC).", "pydefect, finite-size charge corrections, 35 runs: 2 to 4 s each on 4 vCPUs (AMD EPYC), summing to 90 s.", "Its runs, timed or not, include those on the perfect crystal, and any on an element, but not those behind its hull of competing phases."]}}